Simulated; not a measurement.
{"formula": "LaSc2Au3", "space_group": "P4/mmm", "property": "relaxed structure and formation energy", "method": {"name": "r²SCAN", "program": "our DFT code", "known_error": "On alloys and other crystals with few anions or none in our tests, it missed measured formation enthalpies by 0.05 eV per atom and volumes by 1.5% on average. Its competing phases and elements may have used any of our builds. Put on one zero, their energies agreed within 0.13 meV per atom in nine of ten, but about one magnetic run in fifty ended in another state."}, "notes": ["A learned potential took the relaxation's first steps, and DFT finished it. No distortion of lower symmetry was looked for, except any that an order of spins or orbitals brings, so the crystal may be unstable against one.", "The values with spin–orbit coupling rest on a further run, with no atom moved and the spins started along c. All the others leave it out. In our tests on six compounds, our DFT code and VASP differed by 0.01 eV per atom on average in the coupling's effect on the formation energy.", "The hull is built from a list of measured and predicted phases of these elements, in the same method. Most of those were relaxed by a learned potential and then loosely by DFT, which in a few left the potential's cell as it was.", "In our tests the cohesive energies of 22 transition metals missed by 0.4 eV per atom on average, and a compound carries its elements' errors in proportion.", "The states at the Fermi level are averaged over about 0.1 eV.", "A label such as Au1 counts that element's sites, in the structure's order.", "The formation energy is relative to double hcp La, hcp Sc (ferromagnetic in r²SCAN, unlike the real metal; the moments lower that metal by about 40 meV per Sc atom) and fcc Au.", "Our list of phases has no other structure of this formula, so none was compared."], "caution": "Some of these results are doubtful; see the notes after them.", "values": {"formation_energy_eV_per_atom": -0.844, "energy_above_hull_meV_per_atom": 29, "cohesive_energy_eV_per_atom": 4.55, "band_gap_eV": 0.0, "states_at_fermi_level_per_eV_per_atom": 0.66, "unenhanced_sommerfeld_coefficient_mJ_per_K2_per_mol_of_atoms": 1.56, "density_g_per_cm3": 10.57, "volume_Å3_per_atom": 21.47, "magnetic_order": "ferromagnetic", "kind_of_order_is_decided_in_this_method": false, "net_moment_μB_per_formula_unit": 0.13, "formation_energy_with_spin_orbit_eV_per_atom": -0.877, "band_gap_with_spin_orbit_eV": 0.0, "states_at_fermi_level_with_spin_orbit_per_eV_per_atom": 0.65, "dimensions_of_bonding": 3, "is_polar": false, "nearest_neighbours_Å": {"Sc–Au": 2.86, "La–Au": 3.31}, "neighbours": {"La": "8 Au at 3.31 Å, 4 La at 3.48 Å and 2 Sc at 3.68 Å", "Sc": "8 Au (4 at 2.86 and 4 at 2.96 Å), 5 Sc (1 at 3.29 and 4 at 3.48 Å) and 1 La at 3.68 Å", "Au1": "8 Sc at 2.96 Å and 6 Au (2 at 3.11 and 4 at 3.48 Å)", "Au2": "4 Sc at 2.86 Å, 5 Au (1 at 3.11 and 4 at 3.48 Å) and 4 La at 3.31 Å"}, "lowest_mixture_of_other_formulas": [{"formula": "ScAu", "space_group": "Cmcm", "share_of_atoms": 0.667, "formation_energy_eV_per_atom": -0.86, "structure_is_by_analogy": true}, {"formula": "LaAu", "space_group": "Cmcm", "share_of_atoms": 0.333, "formation_energy_eV_per_atom": -0.9, "structure_is_from": "the Materials Project"}], "energy_above_that_mixture_meV_per_atom": 29}, "structure": {"cell": {"a": 3.477, "c": 10.656}, "sites": [["La", "1a", 0, 0, 0], ["Sc", "2g", 0, 0, 0.3455], ["Au", "1d", 0.5, 0.5, 0.5], ["Au", "2h", 0.5, 0.5, 0.2081]], "relaxed_in": "r²SCAN", "before_relaxation": {"source": "a calculated one from the Alexandria database", "space_group": "P4/mmm", "cell": {"a": 3.48, "c": 10.803}, "sites": [["La", "1a", 0, 0, 0], ["Sc", "2g", 0, 0, 0.3445], ["Au", "1d", 0.5, 0.5, 0.5], ["Au", "2h", 0.5, 0.5, 0.2052]]}}, "notes_on_the_results": {"notes": ["The ScAu in the mixture lies 5 meV per atom below a measured form, which is in space group Pm-3m (COD 1510291).", "The magnetic order is undecided, since the lowest states are too close to rank with confidence. DFT often gives a metal weak moments that the real one lacks, so this one's may not be real."]}, "run_times": {"relaxation_and_ground_state": ["The learned potential PET-MAD, first guess at the structure, which DFT may not use (6 atoms): 15 s on 4 vCPUs (AMD EPYC).", "Our DFT code, r²SCAN single point, 15 runs: from 7 s (6 atoms, 256 k-points, light settings) to 38 s (12 atoms, 128 k-points, spin-polarised, light settings) on 4 vCPUs (AMD EPYC), summing to 5.4 min.", "Our DFT code, r²SCAN single point, 2 runs (12 atoms, 392 k-points, spin-polarised): 16 to 23 s each on 16 vCPUs (AMD EPYC).", "Our DFT code, r²SCAN relaxation, 2 runs (6 atoms, 288 k-points, spin-polarised, 5 steps): 17 to 27 s each on 16 vCPUs (AMD EPYC).", "Our DFT code, r²SCAN single point with band energies (6 atoms, 784 k-points, bands at 164 k-points, spin-polarised): 12 s on 16 vCPUs (AMD EPYC).", "Our DFT code, r²SCAN single point with density of states, 2 runs (6 atoms, 144 k-points, 1,152-point k-mesh for the density of states, spin-polarised): 25 to 28 s each on 4 vCPUs (AMD EPYC).", "Our DFT code, r²SCAN+SOC single point with density of states (6 atoms, 144 k-points, 1,152-point k-mesh for the density of states): 22 s on 16 vCPUs (AMD EPYC).", "Together these used 57 vCPU-minutes."]}}